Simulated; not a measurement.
{"conductor": "Mo (bcc)", "boundary": "Σ7 (321)[-111] symmetric tilt boundary", "disorientation_deg": 38.2, "guest": "Ti", "series": ["The resistance that guests add to the Σ7 (321)[-111] symmetric tilt boundary of Mo (bcc)", "The resistance that Ti adds to conductors' grain boundaries"], "method": "Landauer transmission at zero bias between two semi-infinite perfect crystals, from plane-wave PAW DFT in our DFT code, in r²SCAN, PBEsol and LAK (the meta-GGA of Lebeda, Aschebrock and Kümmel), all on one structure. The junction's potential comes from a slab of 59 atoms, with about 15 Å or more of each crystal, k-points that span 38 Å or more, a Gaussian smearing of 0.1 eV and no search for lower electronic states. Each crystal's potential comes from a bulk run of its own. The plane waves fade out smoothly around 450 eV in r²SCAN, 330 eV in PBEsol and 570 eV in LAK. The conductance per area, G, is averaged over the electrons' energies at 300 K, with the atoms at rest, and is summed over 1,605 inequivalent k-points in r²SCAN, which the program refined. With G₁ and G₂ the perfect crystals' ballistic conductances, the specific resistance is 1/G − (1/G₁ + 1/G₂)/2, a formula that takes the arriving electrons' directions to be randomised. 1 fΩ m² is 10⁻¹⁵ Ω m². Those sizes and methods are of the cell with 5.38 guests per nm². The clean boundary has the same cutoffs, in its own repeat.", "structure_found_by": "The clean boundary is flat, ordered and at 0 K. 2,444 trials on interatomic potentials, ranked by the learned potential PET-MAD, proposed its forms. r²SCAN relaxed the best in a periodic bicrystal, whose boundaries are about 13 Å apart, and this is the lowest that ended soundly, or the simplest that ties with it. It was then set between two perfect crystals at r²SCAN's lattice, which were held at the offset of that bicrystal's grains, and r²SCAN relaxed the 20 Å between them again, in a slab with about 7 Å or more of each. At 1.08 guests per nm², a learned potential proposed the guest's sites, r²SCAN relaxed 7 of them, and the lowest sound one was taken. Each denser cell starts from that site in a smaller repeat, with no new search, so it needn't be the lowest form at its coverage, and whether it would form wasn't calculated. Every cell was relaxed as a bicrystal with guests at one of its two boundaries, whose grains could part and slide, and then between perfect crystals as the clean one was. The guests are an ordered array, and not a random one. The dilute guest had no moment over 0.1 μB, so no cell has spin.", "tests": "On 15 ordered grain boundaries in 11 conductors, 25 Å of each crystal in the slab changed the resistance by at most 0.5%. Relaxing a region about 10 Å thicker around each of those boundaries changed its resistance by at most 2%. As a second code, SIESTA with TBtrans repeated 200 of our smaller ordered boundaries in PBEsol, on the same structures and by the same formula. Of those, 95 had a guest, and 183 were drawn at random. It gave no result on 2 more. Our DFT code's whole resistance differed from SIESTA's by a median 1.3%, and by at most 20%. In seven null tests, in which the guest was the host's own atom in a shaken supercell, the resistance came within 1.5% of the clean boundary's, and our margin for a real change is twice that. Without the refined run, what the guests add in the main method moved by a median 0.2% of the clean boundary's resistance, and by at most 3%, in 51 cells of 19 cases. A null test at copper's coherent twin was then 3.6% off, so without that run the margin is 7% at a boundary that reflects under a tenth.", "lab_check": "We found no usable measurement of what a known amount of an impurity adds to a boundary's resistance. On elemental metals' clean boundaries this method missed its lab check, as in earlier studies, since real polycrystals resisted up to several times as much.", "the_dilute_site": {"about": "In r²SCAN, PBEsol and RPBE, on r²SCAN's structures, scaled to each method's lattice, at a fixed length and at 0 K. A negative energy favours the boundary over the guest's lowest site in the bulk. In 20 tests, twice the area moved such an energy by about 0.04 eV on average (3 to 6% of the mean size), and by 0.2 eV at most. The lab check above isn't of these energies.", "sort": "in place of Mo", "distance_from_the_boundary's_plane_A": 0.84, "segregation_energy_eV": {"r²SCAN": 0.01, "PBEsol": 0.04, "RPBE": 0.0}}, "by_coverage": [{"guests_per_nm2": 1.08, "guests'_spacing_along_their_rows_and_between_those_A": [9.3, 9.9], "doubts": ["Some of these results are doubtful; see the notes after them."], "results": {"r²SCAN": {"specific_resistance_fOhm_m2": 0.816, "conductance_per_fOhm_m2": 0.6041, "perfect_crystal's_ballistic_conductance_per_fOhm_m2": 1.19, "percent_of_channels_reflected": 49.3, "program's_estimate_of_the_k_sum's_error_in_the_conductance_percent": 0.8}, "PBEsol": {"specific_resistance_fOhm_m2": 0.783, "conductance_per_fOhm_m2": 0.6272, "perfect_crystal's_ballistic_conductance_per_fOhm_m2": 1.23, "percent_of_channels_reflected": 49.1, "program's_estimate_of_the_k_sum's_error_in_the_conductance_percent": 0.7}, "LAK": {"specific_resistance_fOhm_m2": 0.859, "conductance_per_fOhm_m2": 0.5777, "perfect_crystal's_ballistic_conductance_per_fOhm_m2": 1.15, "percent_of_channels_reflected": 49.6, "program's_estimate_of_the_k_sum's_error_in_the_conductance_percent": 0.8}}, "clean_boundary's_specific_resistance_fOhm_m2": {"r²SCAN": 0.767, "PBEsol": 0.738, "LAK": 0.802}, "added_resistance_fOhm_m2": {"r²SCAN": 0.05, "PBEsol": 0.045, "LAK": 0.057}, "added_as_percent_of_the_clean": {"r²SCAN": 6, "PBEsol": 6, "LAK": 7}, "agreement": "All 3 methods with a value have it raise the resistance, by 6% to 7%.", "in_r²SCAN": {"guest's_neighbours_within_1.25_times_its_shortest_bonds_A": {"Mo": [2.73, 2.76, 2.79, 2.82, 2.87, 3.02, 3.02, 3.08, 3.2, 3.21, 3.3, 3.38, 3.41, 3.42]}, "widening_over_the_clean_boundary_A": 0.0, "grains'_slide_from_the_start_A": 0.2, "largest_change_in_a_distance_under_3.5_A_from_the_start_A": 0.16, "guest's_Bader_charge_e": 1.22}, "notes_on_the_results": {"doubts": ["In r²SCAN and PBEsol and LAK this cell or the clean one lacks the second, refined self-consistent run, so their difference is less sure.", "In the transmission's longer slab r²SCAN leaves a force of 0.11 eV/Å on a relaxed atom."]}}, {"guests_per_nm2": 2.69, "guests'_spacing_along_their_rows_and_between_those_A": [5.5, 6.8], "doubts": ["Some of these results are doubtful; see the notes after them."], "results": {"r²SCAN": {"specific_resistance_fOhm_m2": 0.87, "conductance_per_fOhm_m2": 0.5849, "perfect_crystal's_ballistic_conductance_per_fOhm_m2": 1.19, "percent_of_channels_reflected": 50.9, "program's_estimate_of_the_k_sum's_error_in_the_conductance_percent": 0.8}, "PBEsol": {"specific_resistance_fOhm_m2": 0.833, "conductance_per_fOhm_m2": 0.6082, "perfect_crystal's_ballistic_conductance_per_fOhm_m2": 1.23, "percent_of_channels_reflected": 50.6, "program's_estimate_of_the_k_sum's_error_in_the_conductance_percent": 0.7}, "LAK": {"specific_resistance_fOhm_m2": 0.91, "conductance_per_fOhm_m2": 0.5607, "perfect_crystal's_ballistic_conductance_per_fOhm_m2": 1.14, "percent_of_channels_reflected": 51.0, "program's_estimate_of_the_k_sum's_error_in_the_conductance_percent": 0.7}}, "clean_boundary's_specific_resistance_fOhm_m2": {"r²SCAN": 0.767, "PBEsol": 0.738, "LAK": 0.802}, "added_resistance_fOhm_m2": {"r²SCAN": 0.103, "PBEsol": 0.094, "LAK": 0.108}, "added_as_percent_of_the_clean": {"r²SCAN": 13, "PBEsol": 13, "LAK": 13}, "agreement": "All 3 methods with a value have it raise the resistance, by 13%.", "in_r²SCAN": {"guest's_neighbours_within_1.25_times_its_shortest_bonds_A": {"Mo": [2.72, 2.73, 2.74, 2.81, 2.9, 3.01, 3.03, 3.09, 3.17, 3.21, 3.32, 3.38, 3.4]}, "widening_over_the_clean_boundary_A": 0.0, "grains'_slide_from_the_start_A": 0.3, "largest_change_in_a_distance_under_3.5_A_from_the_start_A": 0.24, "guest's_Bader_charge_e": 1.22}, "notes_on_the_results": {"doubts": ["In r²SCAN and PBEsol and LAK this cell or the clean one lacks the second, refined self-consistent run, so their difference is less sure.", "In the transmission's longer slab r²SCAN leaves a force of 0.11 eV/Å on a relaxed atom."]}}, {"guests_per_nm2": 5.38, "guests'_spacing_along_their_rows_and_between_those_A": [2.7, 6.8], "doubts": ["Some of these results are doubtful; see the notes after them."], "results": {"r²SCAN": {"specific_resistance_fOhm_m2": 0.915, "conductance_per_fOhm_m2": 0.57, "perfect_crystal's_ballistic_conductance_per_fOhm_m2": 1.19, "percent_of_channels_reflected": 52.2, "program's_estimate_of_the_k_sum's_error_in_the_conductance_percent": 0.7}, "PBEsol": {"specific_resistance_fOhm_m2": 0.875, "conductance_per_fOhm_m2": 0.5929, "perfect_crystal's_ballistic_conductance_per_fOhm_m2": 1.23, "percent_of_channels_reflected": 51.9, "program's_estimate_of_the_k_sum's_error_in_the_conductance_percent": 0.7}, "LAK": {"specific_resistance_fOhm_m2": 0.956, "conductance_per_fOhm_m2": 0.5473, "perfect_crystal's_ballistic_conductance_per_fOhm_m2": 1.15, "percent_of_channels_reflected": 52.3, "program's_estimate_of_the_k_sum's_error_in_the_conductance_percent": 0.7}}, "clean_boundary's_specific_resistance_fOhm_m2": {"r²SCAN": 0.767, "PBEsol": 0.738, "LAK": 0.802}, "added_resistance_fOhm_m2": {"r²SCAN": 0.149, "PBEsol": 0.137, "LAK": 0.154}, "added_as_percent_of_the_clean": {"r²SCAN": 19, "PBEsol": 19, "LAK": 19}, "agreement": "All 3 methods with a value have it raise the resistance, by 19%.", "in_r²SCAN": {"guest's_neighbours_within_1.25_times_its_shortest_bonds_A": {"Mo": [2.7, 2.88, 2.88, 3.13, 3.16, 3.17, 3.18, 3.19, 3.21, 3.22], "Ti": [2.73, 2.73]}, "widening_over_the_clean_boundary_A": 0.0, "grains'_slide_from_the_start_A": 0.4, "largest_change_in_a_distance_under_3.5_A_from_the_start_A": 0.47, "guest's_Bader_charge_e": 1.04}, "notes_on_the_results": {"doubts": ["From its start at the searched site the grains slid by 0.4 Å, and neighbours' distances changed by up to 0.5 Å. So the boundary has changed its form, and the added resistance includes that.", "In r²SCAN and PBEsol and LAK this cell or the clean one lacks the second, refined self-consistent run, so their difference is less sure.", "In the transmission's longer slab r²SCAN leaves a force of 0.11 eV/Å on a relaxed atom."]}}], "the_boundary": {"about": "In r²SCAN, for the clean boundary in the periodic bicrystal. A bond joins atoms within 3.8 Å. An atom is disturbed if its neighbours lie, as a root mean square, over a tenth of the shortest bond from their places in either grain.", "lattice_constants_A": [3.151, 3.151, 3.151], "energy_J_m2": 1.988, "excess_volume_A3_per_A2": 0.24, "repeat's_area_A2": 18.6, "the_boundary's_plane_is": "no mirror or glide plane", "disturbed_atoms_per_nm2": 32.3, "net_bonds_missing_per_nm2": 10.8, "shortest_distances_A": {"bicrystal": {"Mo–Mo": 2.5}, "bulk": {"Mo–Mo": 2.73}}}, "structure_at_5.38_guests_per_nm2": {"guest's_place_among_the_atoms_between_counted_from_0": 11, "repeat_in_the_plane_A": [[2.7287, 0.0, 0.0], [-0.9096, 6.8065, 0.0]], "lower_crystal": {"fills_the_heights_below_A": 3.269, "vectors_A": [[2.7287, 0.0, 0.0], [-0.9096, 6.8065, 0.0], [-0.9096, 2.4309, 0.8421]], "atoms_A": [["Mo", -0.016, 4.57, 6.217]]}, "atoms_between_A": [["Mo", 1.805, 4.078, 3.692], ["Mo", 0.888, 6.51, 4.525], ["Mo", 0.888, 2.133, 5.368], ["Mo", -0.021, 4.56, 6.212], ["Mo", -0.02, 0.193, 7.055], ["Mo", 1.808, 2.626, 7.909], ["Mo", 0.893, 5.051, 8.728], ["Mo", 0.899, 0.686, 9.569], ["Mo", -0.033, 3.115, 10.473], ["Mo", 1.788, 5.499, 11.189], ["Mo", 1.818, 1.234, 12.056], ["Ti", 0.836, 3.521, 13.496], ["Mo", -0.075, 6.066, 13.494], ["Mo", 1.833, 1.233, 14.934], ["Mo", 1.798, 5.499, 15.8], ["Mo", -0.021, 3.115, 16.512], ["Mo", 0.915, 0.689, 17.421], ["Mo", 0.908, 5.055, 18.264], ["Mo", 1.822, 2.628, 19.077], ["Mo", -0.009, 0.196, 19.937], ["Mo", -0.002, 4.564, 20.776], ["Mo", 0.904, 2.144, 21.624], ["Mo", 0.911, 6.515, 22.454]], "upper_crystal": {"fills_the_heights_above_A": 22.879, "vectors_A": [[-2.7287, 0.0, 0.0], [0.9096, -6.8065, 0.0], [0.9096, -2.4309, 0.8421]], "atoms_A": [["Mo", 1.818, 2.632, 19.089]]}}, "notes_on_the_results": {"doubts": ["In r²SCAN the guest hardly binds to this boundary, if at all, so it wouldn't gather there. Its site lies 0.8 Å from the plane."]}, "run_times": ["r²SCAN relaxation between two leads, in our DFT code, 2 runs (39 atoms): 66 to 153 s each on 16 vCPUs (AMD EPYC, Intel Xeon 6975P-C).", "r²SCAN relaxation of a bicrystal and its third vector, in our DFT code (150 atoms): 20 s on one H100.", "r²SCAN relaxation of a bicrystal and its third vector, in our DFT code (150 atoms): 181 s on 32 vCPUs (AMD EPYC).", "r²SCAN relaxation between two leads, in our DFT code (195 atoms): 32 s on one H100.", "r²SCAN transmission in our DFT code, 2 runs (118 to 295 atoms): 134 to 580 s each on one H100.", "PBEsol transmission in our DFT code, 2 runs (118 to 295 atoms): 118 to 524 s each on one H100.", "LAK transmission in our DFT code, 2 runs (118 to 295 atoms): 170 to 913 s each on one H100.", "r²SCAN transmission in our DFT code, 2 runs (59 atoms): 1,364 to 2,226 s each on 16 vCPUs (Intel Xeon).", "PBEsol transmission in our DFT code, 2 runs (59 atoms): 984 to 1,766 s each on 16 vCPUs (AMD EPYC, AMD EPYC 9755).", "LAK transmission in our DFT code, 2 runs (59 atoms): 2,356 to 2,984 s each on 16 vCPUs (AMD EPYC 9755, Intel Xeon 6975P-C).", "r²SCAN relaxation of a bicrystal and its third vector, in our DFT code, 4 runs (30 to 60 atoms): 48 to 208 s each on 16 vCPUs (AMD EPYC, Intel Xeon 6975P-C).", "r²SCAN relaxation between two leads, in our DFT code (78 atoms): 240 s on 32 vCPUs (AMD EPYC 9755)."]}